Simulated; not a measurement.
{"formula": "In7Sn5", "space_group": "Pmm2", "property": "orbital make-up of the electronic states", "method": {"name": "r²SCAN, with Löwdin's projections of the states", "program": "our DFT code", "known_error": "In our tests on 61 crystals, our DFT code and VASP agreed within 0.05 eV on a centre and 1 point on a share nine times in ten, but another choice of orbitals often changes a share by 10 to 60% of itself, and typically moves a centre by 0.1 eV, or by 0.3 for an early metal's d and 0.7 for a metal's p."}, "notes": ["Our DFT code projects the states on free atoms' orbitals, made orthogonal by Löwdin's method, and our own script averages over energy, so counts and shares are approximate.", "A shell's centre is the mean energy of the middle 80% of its filled states, over all its element's atoms, and its marks are the means around their 10% and 90% points. Its count includes its share of the bonds, so a formally empty shell has one too.", "Energies are from the Fermi level, and states are counted down to −17 eV. A shell may have gaps between its marks, so its centre is a mean and needn't be a level. Weight in a distant band can pull a mark far out, and the centre too.", "Densities of states are of both spins, and are converged to about 5%, except beside narrow peaks and in dips. Those at the Fermi level are averaged over about 0.1 eV, so beside a steep edge they take in its tail.", "The rest of the states lies in shells that aren't named, such as most elements' outer s, or in no orbital, as between the atoms.", "These states are calculated without spin–orbit coupling, which would split In 5p and Sn 5p.", "The remaining notes are on the crystal's structure and ground state.", "r²SCAN puts grey tin, the reference for Sn, about 0.1 eV per atom too far below white tin, the metal (against the real difference in Mehl et al., arXiv:2010.07168). So a metal's formation energy can be about 0.1 eV too high for each Sn atom, as our fit to measured intermetallics also finds, with a wide scatter. That changes its energy above the hull only where elemental Sn is a competing phase."], "structure": {"cell": {"a": 3.186, "b": 9.627, "c": 10.521}, "sites": [["In", "1a", 0, 0, 0], ["In", "1a", 0, 0, 0.5], ["In", "1d", 0.5, 0.5, 0.2553], ["In", "2g", 0, 0.3334, 0.5043], ["In", "2h", 0.5, 0.1675, 0.7496], ["Sn", "1d", 0.5, 0.5, 0.7566], ["Sn", "2g", 0, 0.3325, 1.0025], ["Sn", "2h", 0.5, 0.1668, 0.254]], "relaxed_in": "r²SCAN", "starting_structure": "a calculated one from the Alexandria database"}, "values": {"filled_shells": {"In 5s": {"electrons_per_atom": 1.4, "centre_eV": -4.51, "lower_mark_eV": -8.3, "upper_mark_eV": -1.0}, "In 5p": {"electrons_per_atom": 1.7, "centre_eV": -3.76, "lower_mark_eV": -8.5, "upper_mark_eV": -0.6}, "Sn 5s": {"electrons_per_atom": 1.6, "centre_eV": -6.49, "lower_mark_eV": -9.8, "upper_mark_eV": -1.9}, "Sn 5p": {"electrons_per_atom": 2.3, "centre_eV": -3.2, "lower_mark_eV": -8.0, "upper_mark_eV": -0.5}}, "states_at_the_fermi_level_per_eV_per_atom": 0.47, "mean_states_per_eV_per_atom_in_ranges_from_the_fermi_level": {"−1.5 to 0 eV": 0.46, "−0.3 to 0 eV": 0.46, "0 to 0.3 eV": 0.48, "0 to 1.5 eV": 0.5}, "shares_at_the_fermi_level_percent": {"Sn 5p": 37, "In 5p": 36, "In 5s": 17, "Sn 5s": 8, "the rest": 3}, "states_at_the_fermi_level_per_eV_per_atom_of_its_element": {"In 5s": 0.14, "In 5p": 0.29, "Sn 5s": 0.088, "Sn 5p": 0.42}}, "ground_state": {"method": "r²SCAN", "program": "our DFT code", "energy_above_hull_meV_per_atom": 109, "magnetic_order": "none"}, "notes_on_the_results": {"notes": ["Within 1.5 eV of the Fermi level the density of states, per eV and atom and averaged over about 0.1 eV, is highest (0.52) at +1.40 eV. Within 1.5 eV of the Fermi level it is lowest (0.44) at −0.75 eV."]}, "run_times": {"this_property": ["Our DFT code, r²SCAN single point with density of states (12 atoms, 176 k-points, 1,029-point k-mesh for the density of states): 79 s on 16 vCPUs (AMD EPYC)."]}}